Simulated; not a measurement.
{"formula": "MnP4O12", "space_group": "Pbcn", "property": "relaxed structure and formation energy", "method": {"name": "r²SCAN+U (U = 1.7 eV on Mn)", "program": "dft", "known_error": "On oxides and halides with a U in our tests, it missed measured formation enthalpies by 0.03 eV per atom and volumes by 1% on average. Its competing phases and elements may have used any of our builds. Put on one zero, their energies agreed within 0.13 meV per atom in nine of ten, but about one magnetic run in fifty ended in another state."}, "notes": ["A learned potential took the relaxation's first steps, and DFT finished it. No distortion of lower symmetry was looked for, except any that an order of spins or orbitals brings, so the crystal may be unstable against one.", "The hull is built from a list of measured and predicted phases of these elements, in the same method. Most of those were relaxed by a learned potential and then loosely by DFT, which in a few left the potential's cell as it was.", "The energies of the metals with a U, and of O₂, F₂ and Cl₂, each have a shift that is fitted to measured formation enthalpies.", "A label such as P1 counts that element's sites, in the structure's order.", "The formation energy is relative to Mn's fitted energy, black P (measured enthalpies usually start from red P or else from white P, which lies higher) and O₂'s fitted energy.", "Our list of phases has no other structure of this formula, so none was compared.", "The relaxed crystal is itself among the listed phases, one from the Materials Project.", "In our tests on oxides, the gap in r²SCAN with a U missed measured ones by 0.5 eV on average, and was about as often too wide as too narrow.", "r²SCAN+U can choose the wrong magnetic order, or give one to a crystal that really has none."], "caution": "Some of these results are doubtful; see the notes after them.", "structure": {"cell": {"a": 12.614, "b": 8.231, "c": 8.729}, "sites": [["Mn", "4c", 0, 0.1421, 0.25], ["P", "8d", 0.1461, 0.3143, 0.0031], ["P", "8d", 0.1493, 0.0415, 0.5162], ["O", "8d", 0.0622, 0.2991, 0.1271], ["O", "8d", 0.0625, 0.0291, 0.6348], ["O", "8d", 0.1257, 0.4091, 0.8663], ["O", "8d", 0.1211, 0.1442, 0.3788], ["O", "8d", 0.1846, 0.1316, 0.9623], ["O", "8d", 0.2485, 0.1219, 0.5933]], "relaxed_in": "r²SCAN+U (U = 1.7 eV on Mn)", "before_relaxation": {"source": "a calculated one from the Materials Project", "space_group": "Pbcn", "cell": {"a": 12.738, "b": 8.386, "c": 9.014}, "sites": [["Mn", "4c", 0, 0.1379, 0.25], ["P", "8d", 0.1441, 0.3133, 0.0054], ["P", "8d", 0.1498, 0.0393, 0.5155], ["O", "8d", 0.0631, 0.2978, 0.1299], ["O", "8d", 0.0648, 0.0307, 0.6339], ["O", "8d", 0.1181, 0.406, 0.8727], ["O", "8d", 0.1215, 0.1393, 0.3803], ["O", "8d", 0.1845, 0.1333, 0.9648], ["O", "8d", 0.2498, 0.1191, 0.5885]]}}, "values": {"formation_energy_eV_per_atom": -2.221, "energy_above_hull_meV_per_atom": 32, "band_gap_eV": 1.96, "gap_is_direct": true, "least_direct_gap_eV": 1.96, "density_g_per_cm3": 2.72, "volume_Å3_per_atom": 13.33, "magnetic_order": "ferromagnetic", "kind_of_order_is_decided_in_this_method": false, "net_moment_μB_per_formula_unit": 3.0, "dimensions_of_bonding": 3, "is_polar": false, "nearest_neighbours_Å": {"P–O": 1.45, "Mn–O": 1.85}, "neighbours": {"Mn": "6 O (2 at 1.85 and 4 at 1.90 Å) [MnO₆ octahedron, angles 84 to 92°]", "P1 and P2": "4 O at 1.45 to 1.63 Å", "O1, O2 and O4": "1 P at 1.51 to 1.52 Å and 1 Mn at 1.85 to 1.90 Å (P–O–Mn 131 to 140°)", "O3": "1 P at 1.45 Å", "O5 and O6": "2 P at 1.56 to 1.63 Å (125 to 134° apart)"}, "lowest_mixture_of_other_formulas": [{"formula": "MnP3O9", "space_group": "Pccn", "share_of_atoms": 0.765, "formation_energy_eV_per_atom": -2.347, "structure_is_from": "the Materials Project"}, {"formula": "P2O5", "space_group": "Pnma", "share_of_atoms": 0.206, "formation_energy_eV_per_atom": -2.224, "structure_is_from": "the Materials Project"}, {"formula": "O2", "share_of_atoms": 0.029}], "energy_above_that_mixture_meV_per_atom": 32}, "notes_on_the_results": {"notes": ["Through its 6 O, Mn shares corners with 6 P. Through its 4 O, P1 shares corners with 1 Mn and 2 P (P–O–P 125 to 134°). Through its 4 O, P2 shares corners with 2 Mn and 2 P (P–O–P 125 to 134°).", "The magnetic order is undecided, since the lowest states are too close to rank with confidence.", "The gap depends on the order: in r²SCAN+U and on the same k-points, another state, with opposed spins and no net moment, has a gap that is 0.06 eV wider.", "Occupations of the d shells' natural orbitals, out of 1 for each spin, with U = 1.7 eV on Mn: Mn, majority 0.99 × 3, 0.46, 0.45 and minority 0.30 × 2, 0.13 × 2, 0.12.", "The band gap is direct, at a point near k = (0, 0, 0.37). Both edges of the gap belong to the majority spin. The conduction bands are as low at the zone-boundary point k = (0.5, 0.5, 0), to within 0.01 eV. Here k is in the reciprocal axes of the conventional cell."]}, "run_times": {"relaxation_and_ground_state": ["The learned potential PET-OMat, first guess at the structure, which DFT may not use (68 atoms): 14 s on 4 vCPUs (AMD EPYC).", "r²SCAN+U single point, 10 runs: from 25 s (68 atoms, 8 k-points, light settings) to 3.6 min (68 atoms, 18 k-points, spin-polarised) on 4 vCPUs, summing to 15 min.", "r²SCAN+U single point, 6 runs (spin-polarised): from 11 s (68 atoms, 8 k-points, light settings) to 61 s (68 atoms, 48 k-points) on 16 vCPUs, summing to 4.0 min.", "r²SCAN+U relaxation (68 atoms, 18 k-points, spin-polarised, 10 steps): 68 s on 16 vCPUs (AMD EPYC).", "r²SCAN+U single point with band energies, 3 runs (68 atoms, 48 k-points, spin-polarised): from 89 s (bands at 27 k-points) to 2.1 min (bands at 49 k-points) on 16 vCPUs, summing to 5.7 min.", "Together these used 3.9 vCPU-hours."]}}